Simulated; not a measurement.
{"formula": "SbO2", "space_group": "C2/c", "property": "phonon spectrum", "method": {"name": "harmonic phonons by finite displacements in r²SCAN", "program": "The DFT code for the forces and phonopy 4.13 for the interpolation, with our own scripts for the force constants and sums", "known_error": "In our tests of r²SCAN on insulators without moments, the highest optical frequency at Γ, without any longitudinal shift, was typically 1.3% from the measured one (91 crystals) and the entropy at 298 K 1.2% (62), with nine in ten within about 6 and 4%, but one soft polar mode was 30% too low."}, "notes": ["The force constants are from frozen waves at 6 distinct wavevectors, on a superlattice that is at least 9 Å across.", "The LO–TO splitting is from Born charges and ε∞ found by perturbation theory with r²SCAN.", "On a superlattice under 10 Å across the displacements may be off by 5% or more, since it has few of the long waves on which they rest.", "The sums over the modes are given whether or not the crystal survives to each temperature, and leave out anharmonicity and thermal expansion.", "An instability between the calculated wavevectors could be missed, as could a weak one to a uniform strain.", "The Debye temperature is that of a Debye spectrum with the same mean frequency, and can lie far from the usual one, which rests on the sound waves.", "The dispersion's lines are in the reciprocal axes of the conventional cell, and run from Γ up to the wave that doubles the primitive cell. A point with * is interpolated, which is least sure for the lowest branches, and can make a real mode imaginary. At ζ = 0 the longitudinal modes have their shift for that direction. On a superlattice under 10 Å across, a low mode with * can be off by half or more, as one was in our test of HfVGe.", "Wavevectors q are in the reciprocal axes of the conventional cell.", "The values leave out spin–orbit coupling.", "The remaining notes are on the crystal's structure and ground state.", "The gap in r²SCAN is typically 20 to 30% too narrow, by our tests."], "values": {"has_imaginary_modes": false, "highest_frequency_cm-1": 809, "optical_frequencies_at_gamma_cm-1": [89, 90, 137, 149, 179, 196, 210, 212, 216, 243, 247, 271, 276, 276, 289, 315, 350, 358, 396, 420, 425, 432, 461, 477, 503, 594, 600, 620, 629, 704, 722, 734, 801], "frequencies_at_zone_boundary_cm-1": {"q = (1, 0, 0)": [54, 59, 79, 109, 111, 135, 143, 144, 176, 197, 226, 227, 239, 259, 278, 281, 296, 301, 305, 328, 348, 418, 420, 450, 452, 473, 486, 519, 592, 612, 648, 685, 702, 737, 744, 798], "q = (1/2, 1/2, 1/2)": [75, 80, 83, 120, 131, 138, 153, 188, 201, 202, 219, 234, 238, 239, 263, 269, 302, 321, 331, 340, 384, 403, 412, 440, 441, 467, 491, 505, 569, 600, 662, 686, 719, 727, 771, 780], "q = (1/2, 1/2, 0)": [75, 82, 96, 131, 140, 150, 152, 164, 165, 196, 228, 232, 234, 260, 266, 268, 284, 306, 327, 329, 354, 411, 430, 430, 442, 462, 479, 496, 571, 637, 646, 660, 680, 700, 800, 803], "q = (0, 0, 1/2)": [79, 79, 94, 94, 159, 159, 177, 177, 186, 186, 199, 199, 246, 246, 288, 288, 308, 308, 326, 326, 398, 398, 418, 418, 452, 452, 519, 519, 610, 610, 672, 672, 682, 682, 799, 799], "q = (1, 0, 1/2)": [86, 86, 120, 120, 147, 147, 157, 157, 196, 196, 221, 221, 237, 237, 282, 282, 308, 308, 321, 321, 396, 396, 412, 412, 442, 442, 522, 522, 596, 596, 667, 667, 701, 701, 791, 791]}, "dispersion_cm-1": {"(ζ, 0, 0)": {"ζ = 0": [0, 0, 0, 90, 91, 137, 149, 196, 210, 212, 212, 241, 243, 247, 272, 276, 276, 296, 315, 350, 370, 396, 420, 432, 461, 477, 503, 515, 594, 620, 629, 698, 713, 722, 734, 801], "ζ = 1/2*": [39, 39, 83, 87, 90, 132, 143, 165, 194, 221, 223, 224, 242, 262, 263, 277, 288, 300, 309, 339, 358, 408, 420, 441, 457, 475, 495, 517, 593, 613, 641, 692, 703, 735, 737, 800], "ζ = 1": [54, 59, 79, 109, 111, 135, 143, 144, 176, 197, 226, 227, 239, 259, 278, 281, 296, 301, 305, 328, 348, 418, 420, 450, 452, 473, 486, 519, 592, 612, 648, 685, 702, 737, 744, 798]}, "(0, ζ, 0)": {"ζ = 0": [0, 0, 0, 89, 90, 140, 149, 179, 196, 210, 212, 216, 247, 271, 271, 276, 289, 303, 315, 358, 384, 396, 425, 432, 435, 461, 477, 503, 594, 600, 620, 682, 704, 722, 797, 801], "ζ = 1/2*": [75, 93, 95, 107, 146, 154, 154, 166, 175, 187, 223, 233, 237, 262, 263, 272, 280, 313, 319, 341, 347, 411, 422, 435, 442, 461, 479, 497, 571, 638, 647, 663, 675, 702, 794, 809], "ζ = 1": [54, 59, 79, 109, 111, 135, 143, 144, 176, 197, 226, 227, 239, 259, 278, 281, 296, 301, 305, 328, 348, 418, 420, 450, 452, 473, 486, 519, 592, 612, 648, 685, 702, 737, 744, 798]}, "(0, 0, ζ)": {"ζ = 0": [0, 0, 0, 90, 106, 137, 149, 179, 196, 210, 212, 238, 243, 247, 272, 276, 276, 298, 315, 350, 391, 396, 420, 432, 461, 477, 503, 520, 594, 620, 623, 629, 722, 734, 778, 801], "ζ = 1/4*": [47, 59, 78, 90, 129, 145, 166, 174, 188, 197, 206, 221, 255, 256, 262, 282, 293, 307, 322, 337, 394, 399, 411, 436, 452, 459, 517, 518, 605, 615, 636, 644, 705, 720, 787, 802], "ζ = 1/2": [79, 79, 94, 94, 159, 159, 177, 177, 186, 186, 199, 199, 246, 246, 288, 288, 308, 308, 326, 326, 398, 398, 418, 418, 452, 452, 519, 519, 610, 610, 672, 672, 682, 682, 799, 799]}}, "density_of_states": {"bin_width_cm-1": 50, "percent_of_modes": [0, 8, 7, 11, 10, 10, 9, 3, 9, 7, 3, 3, 4, 6, 4, 4, 1]}, "mean_frequency_cm-1": 365, "mean_frequency_by_element_cm-1": {"Sb": 198, "O": 448}, "debye_temperature_of_the_mean_frequency_K": 700, "widest_gap_cm-1": 33, "branch_groups": [{"branches": 28, "range_cm-1": [0, 535], "kinetic_energy_percent": {"O": 58, "Sb": 42}}, {"branches": 8, "range_cm-1": [568, 809], "kinetic_energy_percent": {"O": 96}}], "zero_point_energy_meV_per_atom": 67.8, "vibrational_free_energy_meV_per_atom": {"50 K": 68, "100 K": 66, "200 K": 57, "298 K": 41, "600 K": -45, "1000 K": -214}, "vibrational_entropy_J_per_K_mol_atoms": {"50 K": 1.3, "100 K": 4.8, "200 K": 12.6, "298 K": 19.4, "600 K": 34.2, "1000 K": 46.4}, "isochoric_heat_capacity_J_per_K_mol_atoms": {"50 K": 2.8, "100 K": 7.8, "200 K": 15.0, "298 K": 18.9, "600 K": 23.0, "1000 K": 24.2}, "isochoric_specific_heat_at_298_K_J_per_g_K": 0.369, "mean_on_site_force_constant_N_per_m": {"Sb": 396, "O": 225}, "rms_displacement_along_one_axis_at_298_K_Å": {"Sb": 0.065, "O": 0.08}, "rms_displacement_along_one_axis_at_0_K_Å": {"Sb": 0.031, "O": 0.055}, "rms_displacement_by_axis_at_298_K_Å": {"Sb": {"a": 0.066, "b": 0.061, "c": 0.067}, "O": {"a": 0.078, "b": 0.085, "c": 0.077}}}, "measured": ["Measured on Sb2O4 (phase not stated): heat capacity 115 J/(mol K) (298 K).", "Measured on Sb2O4 (Pna21): heat capacity 114.6 J/(mol K) (298 K).", "Measured on Sb2O4 (Pna21): standard entropy 126.8 J/(mol K) (298 K).", "Measured on Sb2O4 (orthorhombic, Pna21): standard entropy 127 J/(mol K), or 21.2 J/(K·mol of atoms).", "Measured on Sb2O4 (phase not stated): standard entropy 30.3 cal/(mol K), or 21.1 J/(K·mol of atoms) (298.16 K)."], "structure": {"cell": {"a": 12.127, "b": 4.864, "c": 5.406, "beta": 104.21}, "sites": [["Sb", "4c", 0.25, 0.25, 0], ["Sb", "4e", 0, 0.2124, 0.25], ["O", "8f", 0.0938, 0.0876, 0.9657], ["O", "8f", 0.1924, 0.4483, 0.6761]], "relaxed_in": "r²SCAN", "starting_structure": "a measured one from the Crystallography Open Database"}, "ground_state": {"method": "r²SCAN", "program": "dft", "energy_above_hull_meV_per_atom": 0, "magnetic_order": "none"}, "notes_on_the_results": {"notes": ["The optical frequencies at Γ are without the shift of the longitudinal modes, which takes none above the highest.", "The zone's boundary is listed only where a wave doubles the cell. The softest mode there has 84% of its kinetic energy on Sb and 16% on O."]}, "run_times": {"this_property": ["r²SCAN single point, 23 runs (12 atoms, 120 k-points): 15 to 36 s each on 4 vCPUs (AMD EPYC), summing to 10 min.", "r²SCAN single point, 69 runs (24 atoms, 60 k-points): 10 to 71 s each on 16 vCPUs, summing to 17 min.", "r²SCAN DFPT permittivity and Born charges with their ground state (12 atoms, 100 k-points, further k-points of its own for the field's response): 13 s on 16 vCPUs (AMD EPYC).", "phonopy, phonon spectrum and thermal properties from given force constants (12 atoms): 6 s on 4 vCPUs (AMD EPYC).", "phonopy, phonon density of states from given force constants (12 atoms): 3 s on 4 vCPUs (AMD EPYC).", "phonopy, phonon dispersion from given force constants (12 atoms): 2 s on 4 vCPUs (AMD EPYC).", "Together these used 5.2 vCPU-hours."]}}